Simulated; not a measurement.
{"formula": "Ac3SnN", "space_group": "Pm-3m", "property": "Bader charges", "method": {"name": "r²SCAN+rVV10, with Bader's analysis of the density", "program": "our DFT code", "known_error": "In our tests on over 100 crystals, our DFT code's and VASP's mean charges of an element differed by 0.01 e in the median, and by about 0.3 e at most, in perchlorates, where our DFT code's match a calculation with all the electrons."}, "notes": ["A Bader charge is not an oxidation state: in a salt it's usually smaller, and in an alloy it also counts how the atoms share the space.", "Our own script averages the atoms' charges, and gives any maximum of the density on a bond between two like atoms of a non-metal or metalloid to those atoms.", "Electrons between the atoms, as in an electride, count as an atom's unless the density has a maximum there.", "The values leave out spin–orbit coupling."], "structure": {"cell": {"a": 5.302}, "sites": [["Ac", "3c", 0, 0.5, 0.5], ["Sn", "1a", 0, 0, 0], ["N", "1b", 0.5, 0.5, 0.5]], "relaxed_in": "r²SCAN+rVV10", "starting_structure": "a calculated one from the Alexandria database"}, "values": {"mean_charges_e": {"Ac": 1.35, "Sn": -2.05, "N": -2.0}, "mean_basin_volumes_Å3": {"Ac": 28.7, "Sn": 47.4, "N": 15.8}}, "ground_state": {"method": "r²SCAN+rVV10", "program": "our DFT code", "energy_above_hull_meV_per_atom": 0, "magnetic_order": "none"}, "run_times": {"this_property": ["Our DFT code, r²SCAN+rVV10 single point with Bader charges (5 atoms, 686 k-points): 19 s on 4 vCPUs (Intel Xeon)."]}}